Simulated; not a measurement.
{"title": "A matched pair for the selective deposition of Ru: Ru(tmm)(CO)₃, with BuNH₂ as the inhibitor, on TiN(100) and on SiO₂", "precursor": "Ru(tmm)(CO)₃ [tricarbonyl(trimethylenemethane)ruthenium]", "inhibitor": "BuNH₂ [butylamine]", "co-reactant": "H₂ [hydrogen]", "series": ["Selective deposition: each precursor, after BuNH₂ [butylamine], on two surfaces. The first is bare TiN(100), and the second is amorphous SiO₂ with 4.1 OH per nm²", "Selective deposition: Ru(tmm)(CO)₃ [tricarbonyl(trimethylenemethane)ruthenium], after each inhibitor, on two surfaces. The first is bare TiN(100), and the second is amorphous SiO₂ with 4.1 OH per nm²"], "method": "Plane-wave PAW DFT, on periodic slabs. Learned potentials quenched any glass and proposed the poses and paths, and r²SCAN+rVV10 refined the lowest, so it gives the structures, bond lengths and charges. The other functionals' energies are single points on those structures, with hybrids only where the slab has a gap. A lower pose or path may exist, and only a few sorts of first reaction were searched. On a layer those were up to three sorts at what is left of the surface, and one attack on the inhibitor.", "known_errors": "Such calculations failed our test of whether they predict a measured selectivity. A kinetic rule, which we fixed beforehand, turned their energies into a call of growth on one surface, on the other, or with no selectivity. It was right for 22 of 50 published cases (44%), where always saying “no selectivity” is right for 25. Of the 25 selective cases it got 6 and had 3 backwards, and it called 9 of the other 25 selective. Where all the functionals agreed it was right for 19 of 38. On 24 further cases it got 11, as does that same guess. This tests the slabs, the energies and that rule together, and says nothing of any one energy's accuracy. The simpler comparisons of rates that are given here weren't tested themselves, and neither they nor the methods' agreement should be read as a forecast of whether or where a film grows. Each surface is one small, ideal patch, which is taken to stay as it is. A rate is that of the most reactive site that was found, however scarce, so a face with few such sites can seem as reactive as one with many. Steps, grain boundaries, dirt, later reactions, the precursor's decomposition in the gas and the growth of nuclei are left out, so a ratio of first steps' rates isn't a film's selectivity. This method's transition states missed our check against measurements: r²SCAN+rVV10 put 18 of 19, mostly of small molecules on silicon and metals, lower against the gas than experiments do, and was off by 0.38 eV on average (76% of their mean size, or 3.7 decades in a rate at 250 °C), and rev-vdW-DF2 by 0.30 eV (59%). A second check judged r²SCAN+rVV10's mean errors by pass marks that we fixed beforehand. Its measurements are mostly of small molecules, and its desorptions mostly of weakly bound ones, near 200 K. The 55 free-energy barriers to desorption from metals were 22% off, mostly too high, which passes, but is no better than guessing one value for all (rev-vdW-DF2 was 30% off, mostly too low, and misses). Without Au and Ag r²SCAN+rVV10's error is 32%, which would miss. The 31 on bare oxides and graphite were 18% off, which passes (rev-vdW-DF2 was 29% off, and misses). The 20 prefactors of desorption were 1.5 decades off, mostly too high, which only just passes, but is no better than guessing one value for all. The 16 free-energy barriers to a first reaction on metals were 26% off, mostly too low, which misses (rev-vdW-DF2 was 26% off, mostly too low, and misses). The 14 free-energy barriers to a layer's decomposition on metals were 51% off, mostly too high, which misses, and is no better than guessing one value for all (rev-vdW-DF2 was 50% off, and misses). The worst was four times too high, in a perfect layer that left its fragments no free site, and 3 more layers gave no value. The 10 chances that a precursor reacts at a collision were 4.2 decades off, too high in 8, which misses, and is no better than guessing one value for all (rev-vdW-DF2 was 4.0 decades off, too high in 8, and misses). About half of those references are our estimates from the dose that saturates a face, whereas the calculation is for its best site. The 12 chances that H₂ or CH₄ reacts at a collision with a metal were 1.6 decades off, too high in 12, which passes (rev-vdW-DF2 was 1.0 decades off, too high in 10, and passes). The 43 full layers' densities were 27% off, which misses. On metals the outcome was right for 42 of 43 molecules that react on heating, and 18 of 27 that leave whole, which misses. Another 5 of its slowest cases hadn't ended. No rate was checked for a precursor of Mo, Ru or Hf, on a native oxide, or for any precursor on a layer. The SiO₂ slab isn't in its lowest form. The values here count from the slab as it was prepared, unless they say otherwise.", "definitions": "Energies are electronic ones, in eV, with no zero-point term. A binding energy, a top and a reaction energy count from the surface and the molecule apart, and are negative where they lie lower. A reaction's top is its highest saddle, or what stands in for one, and its products may lie higher still. Its barrier is that top above the whole molecule's bound state, as it's given. No barrier was searched between that state and the gas or a path's start, so the desorption barrier is taken as the binding's size. A reaction's values are those of the site where its path was followed, and its product may lie lower at another. A table of the fastest reaction's rates takes each method's own fastest at each temperature. But on a layer each reaction's way in from the gas was followed too, and gives the top where it's the harder step. A layer's loss counts from the intact layer, with any co-reactant apart. It's that of one of the better-held molecules, so a weaker one may go sooner, and the last ones later. A method that has no value for it is given r²SCAN+rVV10's in the fates. Those and the uptakes are a freshly dosed layer's, before any co-reactant. A star marks what is bound to the surface, and ·H a molecule or ligand that has taken up a hydrogen.", "rates": {"about": "Rates are by transition-state theory, from each named method's energies on r²SCAN+rVV10's structures, with a value for each temperature. The spread is the range of the methods' logarithms. rev-vdW-DF2 and optB88-vdW are close kin, so their agreement shows little. Gases are ideal, with their translation, rigid rotation, symmetry number and spin. Calculated vibrations are r²SCAN+rVV10's harmonic ones, of the whole molecule and of the surface's light atoms that it engages. A small imaginary one counts as real, and any under 50 cm⁻¹ is raised to that. Estimated vibrations come from a rule of ours, which turns a gas's rigid motions into soft vibrations and is fitted to calculated ones, so their prefactors are only typical ones. On 919 calculated states, most of them outside that fit, it misses the free energy's thermal part by 12% on average (about 13-fold in a rate at 280 °C), and by far more with bulky ligands, so it's shifted to match a like calculated state where there is one. For a bulky precursor that is bonded or reacting on an insulator's layer, that shift instead comes from fits of ours to how tightly its structure is held, made on about 4,000 calculated states. With each face left out in turn, they miss those states' thermal part by 5% on average (about threefold in a rate at 250 °C). They're less sure in the most crowded states, and at a top that is no saddle. On a conductor's layer the same fits are used, and are less sure, since they were made on insulators. They're corrected there by half of their mean miss on the clean face, for that precursor or else for others. Every site is taken to cover 0.2 nm², to match the calculated one, to ignore its neighbours and to trap each molecule that strikes it while it's empty. Desorption follows from that by detailed balance. “At once” marks a constant over kT/h, about 10¹³ s⁻¹, where this theory fails and no spread is given. A reaction's rate is how fast an unreacted site is converted for good, if that were its only reaction. A product can fall back until its by-product leaves, or until a further step uses it up, which is assumed to take a second. Only the time that a site spends unreacted is counted, so a rate can exceed that step's. A layer's group that leaves as a molecule counts as lost only once it's in the gas. An H atom that splits off an arriving molecule on a metal is assumed not to return. The rate includes the wait for a molecule, so it can't exceed the collisions, and methods that all reach that limit may still differ on the barrier. Tunnelling, other conformers and a weakly bound molecule's free gliding are left out, so the spread isn't the whole error. These are single steps on an ideal face, and not rates of growth.", "celsius": [150, 250, 350], "pressures_Pa": {"precursor": 10, "inhibitor": 100, "co-reactant": 100}}, "surfaces": {"TiN(100)": {"is": "bare TiN(100)", "work_function_eV": {"r²SCAN+rVV10": 2.79}}, "SiO₂": {"is": "amorphous SiO₂ with 4.1 OH per nm²", "note": "This is one patch of 1.5 nm² of one glass, whose sites differ from each other and from other patches'. It has strained small rings, and hollows about 5 Å deep.", "its_form_here": "These are the values of another form of the surface, 0.02 eV below the prepared one in r²SCAN+rVV10, to which it relaxed once a molecule was taken off.", "slab's_band_edges_from_the_vacuum_eV": {"r²SCAN+rVV10": {"highest_filled": -7.92, "lowest_empty": -1.73}, "HSE06-D3(BJ)": {"highest_filled": -8.86, "lowest_empty": -1.55}}}}, "precursor_on_the_clean_surfaces": {"TiN(100)": {"cell": "1.16 nm², 104 atoms before the gas, 3×3 k-points and 540 eV", "whole_molecule": {"held_by": "2 bonds between its C and the face's Ti and 3 bonds between its O and the face's Ti", "shortest_distances_Å": {"its C to the face's Ti": 2.13, "its O to the face's Ti": 2.13}, "its_most_stretched_bond": "C–O, by 8%", "bader_charge_of_the_bound_molecule_e": -1.15, "binding_energy_eV": {"r²SCAN+rVV10": -1.53, "rev-vdW-DF2": -1.04, "optB88-vdW": -1.26, "spread": "0.49 eV (32%)"}, "vibrations": "calculated", "desorption": {"log10_prefactor_per_second_at_250_C": 19.3, "log10_rate_constant_per_second": {"r²SCAN+rVV10": [5.1, 7.4], "rev-vdW-DF2": [7.6, 9.9, 11.4], "optB88-vdW": [5.0, 7.8, 9.6]}}}, "fastest_reaction_by_r²SCAN+rVV10_at_250_C": {"equation": "Ru(tmm)(CO)₃ → Ru(tmm)(CO)₂* + CO*", "doubts": ["Some of these results are doubtful; see the notes after them."], "sort": "scission of its Ru–CO bond", "lengths_at_its_top_Å": {"Ru–C, parting": 2.74}, "bader_charge_of_the_gas's_atoms_at_its_end_e": -1.15, "reaction_energy_eV": {"r²SCAN+rVV10": -1.75, "rev-vdW-DF2": -1.32, "optB88-vdW": -1.57, "spread": "0.43 eV (25%)"}, "vibrations": "calculated", "log10_prefactor_per_second_at_250_C": 13.1, "notes_on_the_results": {"doubts": ["By r²SCAN+rVV10 at 250 °C its product mostly falls back, so its rate rests on the assumed further step, and would be higher if that is quicker, as when its parts move apart on the metal or one of them desorbs.", "Its reaction energy is that of a lower form of the product, to which no way was calculated."]}}, "other_reactions": [{"equation": "Ru(tmm)(CO)₃ → RuC₇H₆O₃*, with new covalent bonds", "r²SCAN+rVV10": {"reaction_energy_eV": -1.32}, "notes_on_the_results": {"doubts": ["At 250 °C its product mostly falls back."]}}, {"equation": "Ru(tmm)(CO)₃ → C₇H₅O₃Ru* + H*, by C–H scission, with the H going to the face's N", "r²SCAN+rVV10": {"reaction_energy_eV": 0.11}, "notes_on_the_results": {"doubts": ["At 250 °C its product mostly falls back."]}}]}, "SiO₂": {"cell": "1.45 nm², 101 atoms before the gas, 1×1 k-points and 540 eV", "whole_molecule": {"held_by": "1 hydrogen bond between its O and the face's H", "shortest_distances_Å": {"its O to the face's H": 2.04}, "bader_charge_of_the_bound_molecule_e": 0.04, "binding_energy_eV": {"r²SCAN+rVV10": -0.86, "rev-vdW-DF2": -0.73, "optB88-vdW": -1.06, "HSE06-D3(BJ)": -0.93, "ωB97M-V": -0.89, "spread": "0.33 eV (38%)"}, "vibrations": "calculated", "desorption": {"log10_prefactor_per_second_at_250_C": 17.6, "log10_rate_constant_per_second": {"r²SCAN+rVV10": [8.8, 10.5, 11.6], "rev-vdW-DF2": [10.3, 11.7, 12.7], "optB88-vdW": [6.3, 8.5, 9.9], "HSE06-D3(BJ)": [7.9, 9.8, 11.0], "ωB97M-V": [8.4, 10.2, 11.4], "spread": [4.0, 3.2, 2.8]}}}, "fastest_reaction_by_r²SCAN+rVV10_at_250_C": {"equation": "O–H* + Ru(tmm)(CO)₃ → O–Ru(CO)₃(tmm·H)*", "doubts": ["Some of these results are doubtful; see the notes after them."], "sort": "addition of the face's O–H to its tmm ligand and its Ru", "lengths_at_its_top_Å": {"O–H, parting": 1.51, "H–C, forming": 1.3, "Ru–O, forming": 3.41}, "bader_charge_of_the_gas's_atoms_at_its_end_e": 0.73, "reaction_energy_eV": {"r²SCAN+rVV10": -1.23, "rev-vdW-DF2": -1.05, "optB88-vdW": -1.39, "HSE06-D3(BJ)": -1.19, "ωB97M-V": -1.33, "spread": "0.34 eV (28%)"}, "vibrations": "calculated", "log10_prefactor_per_second_at_250_C": 12.0, "notes_on_the_results": {"doubts": ["By r²SCAN+rVV10 at 250 °C its product mostly falls back, so its rate rests on the assumed further step, and would be higher if that is quicker.", "Its reaction energy is that of a lower form of the product, to which no way was calculated."]}}, "other_reactions": [{"equation": "Ru(tmm)(CO)₃ → Ru(tmm)(CO)₂* + CO", "doubts": ["Some of these results are doubtful; see the notes after them."], "r²SCAN+rVV10": {"reaction_energy_with_the_by_product_in_the_gas_eV": 0.93}, "notes_on_the_results": {"doubts": ["Its saddle is very loose, or another motion's."]}}]}}, "inhibitor_on_the_clean_surfaces": {"TiN(100)": {"cell": "1.16 nm², 104 atoms before the gas, 3×3 k-points and 510 eV", "whole_molecule": {"held_by": "1 bond between its N and the face's Ti", "shortest_distances_Å": {"its N to the face's Ti": 2.3}, "bader_charge_of_the_bound_molecule_e": -0.01, "binding_energy_eV": {"r²SCAN+rVV10": -1.34, "rev-vdW-DF2": -1.19, "optB88-vdW": -1.32, "spread": "0.15 eV (11%)"}, "vibrations": "calculated", "desorption": {"log10_prefactor_per_second_at_250_C": 17.9, "log10_rate_constant_per_second": {"r²SCAN+rVV10": [3.2, 6.0, 7.9], "rev-vdW-DF2": [5.0, 7.5, 9.2], "optB88-vdW": [6.2, 8.0]}}}, "fastest_reaction_by_r²SCAN+rVV10_at_250_C": {"equation": "BuNH₂ → C₄H₁₀N* + H*, by N–H scission, with the H going to the face's N", "doubts": ["Some of these results are doubtful; see the notes after them."], "sort": "scission of its N–H bond at the face's N", "lengths_at_its_top_Å": {"N–H, parting": 1.48, "H–N, forming": 1.18}, "bader_charge_of_the_gas's_atoms_at_its_end_e": -0.21, "reaction_energy_eV": {"r²SCAN+rVV10": -0.37, "rev-vdW-DF2": -0.17, "optB88-vdW": -0.3, "spread": "0.20 eV (54%)"}, "vibrations": "calculated", "log10_prefactor_per_second_at_250_C": 12.7, "notes_on_the_results": {"doubts": ["By r²SCAN+rVV10 at 250 °C its H could return within a second, so its rate holds only if that H is carried off."]}}, "other_reactions": [{"equation": "BuNH₂ → C₄H₁₀N* + H*, by C–H scission, with the H going to the face's N", "r²SCAN+rVV10": {"reaction_energy_eV": -0.07}, "notes_on_the_results": {"doubts": ["At 250 °C its product mostly falls back."]}}, {"equation": "BuNH₂ → C₄H₁₀N* + H*, by C–H scission, on the face's metal atoms", "r²SCAN+rVV10": {"reaction_energy_eV": -0.72}}]}, "SiO₂": {"cell": "1.45 nm², 101 atoms before the gas, 1×1 k-points and 540 eV", "whole_molecule": {"held_by": "1 hydrogen bond between its N and the face's H and 1 hydrogen bond between its H and the face's O", "shortest_distances_Å": {"its N to the face's H": 1.41, "its H to the face's O": 2.0}, "bader_charge_of_the_bound_molecule_e": 0.14, "binding_energy_eV": {"r²SCAN+rVV10": -1.31, "rev-vdW-DF2": -1.29, "HSE06-D3(BJ)": -1.35, "ωB97M-V": -1.23}, "vibrations": "calculated", "desorption": {"log10_prefactor_per_second_at_250_C": 18.3, "log10_rate_constant_per_second": {"r²SCAN+rVV10": [6.2, 8.2], "rev-vdW-DF2": [3.6, 6.5, 8.3], "optB88-vdW": [1.1, 4.4, 6.6], "HSE06-D3(BJ)": [2.9, 5.8, 7.8], "ωB97M-V": [4.3, 7.0, 8.8]}}}, "fastest_reaction_by_r²SCAN+rVV10_at_250_C": {"equation": "OH* + BuNH₂ → C₄H₁₀N* + H₂O", "doubts": ["Some of these results are doubtful; see the notes after them."], "sort": "condensation of its N–H with the face's O–H group", "lengths_at_its_top_Å": {"N–H, parting": 1.24, "O–H, parting": 1.53, "Si–N, forming": 1.81, "H–O, forming": 1.24}, "reaction_energy_with_the_by_product_in_the_gas_eV": {"r²SCAN+rVV10": 0.26, "rev-vdW-DF2": 0.23, "optB88-vdW": 0.15, "HSE06-D3(BJ)": 0.19, "ωB97M-V": 0.23, "spread": "0.11 eV (42%)"}, "the_same_with_the_product_settled_to_a_lower_form_which_the_rates_do_not_use_eV": {"r²SCAN+rVV10": 0.15, "rev-vdW-DF2": 0.1, "optB88-vdW": -0.06, "HSE06-D3(BJ)": 0.05, "ωB97M-V": 0.1, "spread": "0.21 eV (140%)"}, "desorption_barrier_of_the_by_product_eV": {"r²SCAN+rVV10": 0.5, "rev-vdW-DF2": 0.47, "optB88-vdW": 0.53, "HSE06-D3(BJ)": 0.46, "ωB97M-V": 0.46, "spread": "0.07 eV (14%)"}, "vibrations": "calculated", "log10_prefactor_per_second_at_250_C": 12.5, "notes_on_the_results": {"doubts": ["Another proposed path, which might be lower, came to nothing in DFT."]}}, "other_reactions": [{"equation": "BuNH₂ → C₄H₁₀N* + H*, by N–H scission, opening one of the face's Si–O bonds", "r²SCAN+rVV10": {"reaction_energy_eV": -0.61}, "notes_on_the_results": {"doubts": ["At 250 °C its product mostly falls back."]}}]}}, "inhibitor_layers": {"TiN(100)": {"form": "a layer of C₄H₁₀N from BuNH₂, held by N–Ti bonds (BuNH₂ → C₄H₁₀N* + ½ H₂)", "doubts": ["Some of these results are doubtful; see the notes after them."], "molecules_in_the_cell": 10, "molecules_per_nm2": 5.6, "height_Å": 7.4, "bonds_to_the_face": {"N–Ti": {"for_each_molecule": 1.0, "mean_Å": 1.93}}, "share_of_the_face_hidden_from_above": 1.0, "widest_opening_from_above_Å": 0.0, "widest_opening_with_one_missing_Å": 2.0, "energy_of_adding_the_first_eV": {"r²SCAN+rVV10": -0.93, "rev-vdW-DF2": -0.72, "optB88-vdW": -0.91, "spread": "0.21 eV (23%)"}, "loss_by_heat": {"equation": "C₄H₁₀N* → C₄H₉N + H*", "note": "In r²SCAN+rVV10 its top is crossed far faster than this, and the rate is set by the escape of what leaves.", "reaction_energy_with_the_by_product_adsorbed_eV": {"r²SCAN+rVV10": 1.16, "rev-vdW-DF2": 1.04, "optB88-vdW": 1.07, "spread": "0.12 eV (10%)"}, "reaction_energy_with_the_by_product_in_the_gas_eV": {"r²SCAN+rVV10": 2.5, "rev-vdW-DF2": 2.2, "optB88-vdW": 2.46, "spread": "0.30 eV (12%)"}, "vibrations": "calculated", "log10_rate_per_molecule_per_second": {"r²SCAN+rVV10": [-8.7, 0.1], "rev-vdW-DF2": [-5.1, -0.6, 2.5], "optB88-vdW": [-8.2, -3.1, 0.4]}}, "loss_by_H₂": {"equation": "C₄H₁₀N* + H₂ → BuNH₂ + H* (one of its paths)", "reaction_energy_with_the_by_product_in_the_gas_eV": {"r²SCAN+rVV10": 1.28, "rev-vdW-DF2": 1.15, "optB88-vdW": 1.44, "spread": "0.29 eV (23%)"}, "vibrations": "calculated"}, "notes_on_the_results": {"doubts": ["The program warned of the cell with 11 molecules (density in vacuum)."]}}, "SiO₂": {"form": "a layer of C₄H₁₀N from BuNH₂, held by N–Si bonds, in place of some of the face's OH (BuNH₂ + OH* → C₄H₁₀N* + H₂O)", "molecules_in_the_cell": 5, "height_Å": 3.7, "bonds_to_the_face": {"N–Si": {"for_each_molecule": 1.0}}, "hydrogen_bonds": {"the face's O–H to its N": {"for_each_molecule": 0.2, "mean_Å": 1.83}, "its N–H to the face's O": {"for_each_molecule": 0.2, "mean_Å": 1.93}}, "share_of_the_face_hidden_from_above": 0.85, "widest_opening_from_above_Å": 2.6, "widest_opening_with_one_missing_Å": 2.5, "face's_protons_left_in_the_cell": {"O–H": 1}, "energy_of_adding_the_first_eV": {"r²SCAN+rVV10": 0.05, "rev-vdW-DF2": -0.01, "optB88-vdW": -0.16, "HSE06-D3(BJ)": -0.09, "ωB97M-V": -0.04, "spread": "0.21 eV"}, "notes_on_the_results": {"doubts": ["By r²SCAN+rVV10 this form wouldn't be taken up in 100 s at 100 Pa and then stay for a second, between 100 and 300 °C, so the layer may not form.", "At 200 °C, with the inhibitor at 100 Pa and what it gives off at 0.1 Pa, this layer's free energy is about 0.4 eV a cell above that of a layer of 1 molecule, by r²SCAN+rVV10 and a lone molecule's thermal terms. So it would fill only with more of the inhibitor, or less of that gas."]}}}, "precursor_on_a_full_layer": {"TiN(100)": {"note": "These take the layer as given, though r²SCAN+rVV10 doesn't show it to stay at 350 °C.", "not_searched": ["The clean face's reaction Ru(tmm)(CO)₃ → C₇H₅O₃Ru* + H*, by C–H scission, with the H going to the face's N wasn't searched here.", "The clean face's reaction Ru(tmm)(CO)₃ → RuC₇H₆O₃*, with new covalent bonds wasn't searched here."], "whole_molecule": {"held_by": "no bond or hydrogen bond, going by distances", "shortest_distances_Å": {"its O to an inhibitor's H": 2.54}, "height_of_its_Ru_above_the_undisturbed_layer's_highest_heavy_atom_Å": 3.9, "bader_charge_of_the_bound_molecule_e": -0.01, "binding_energy_eV": {"r²SCAN+rVV10": -0.3, "rev-vdW-DF2": -0.24, "optB88-vdW": -0.4, "spread": "0.16 eV (53%)"}, "vibrations": "estimated", "desorption": {"log10_rate_constant_per_second": {"r²SCAN+rVV10": ["at once", "at once", "at once"], "rev-vdW-DF2": ["at once", "at once", "at once"], "optB88-vdW": ["at once", "at once", "at once"]}}}}, "SiO₂": "It wasn't calculated, since this layer isn't shown to stay at any of these temperatures, by any of the methods."}, "precursor_on_a_layer_with_one_molecule_missing": {"TiN(100)": {"note": "These take the layer as given, though r²SCAN+rVV10 doesn't show it to stay at 350 °C.", "not_searched": ["The clean face's reaction Ru(tmm)(CO)₃ → C₇H₅O₃Ru* + H*, by C–H scission, with the H going to the face's N wasn't searched here.", "The clean face's reaction Ru(tmm)(CO)₃ → RuC₇H₆O₃*, with new covalent bonds wasn't searched here.", "The products of scission of its Ru–CO bond didn't keep their bonds as DFT relaxed them."], "whole_molecule": {"held_by": "no bond or hydrogen bond, going by distances", "shortest_distances_Å": {"its O to an inhibitor's H": 2.51}, "bader_charge_of_the_bound_molecule_e": -0.01, "binding_energy_eV": {"r²SCAN+rVV10": -0.76, "rev-vdW-DF2": -0.63, "optB88-vdW": -0.93, "spread": "0.30 eV (39%)"}, "vibrations": "estimated", "desorption": {"log10_prefactor_per_second_at_250_C": 17.6, "log10_rate_constant_per_second": {"r²SCAN+rVV10": [9.8, 11.3, 12.3], "rev-vdW-DF2": [11.3, 12.6, "at once"], "optB88-vdW": [7.9, 9.7, 11.0], "spread": [2.9, null]}}}, "fastest_reaction_by_r²SCAN+rVV10_at_250_C": {"equation": "[C₄H₁₀N]* + Ru(tmm)(CO)₃ → [C₄H₁₀N]Ru(tmm)(CO)₂* + CO, where the inhibitor's group is in square brackets", "doubts": ["Its way in between the inhibitors wasn't followed all the way from the gas, and may have a higher point.", "Some of these results are doubtful; see the notes after them."], "sort": "an attack at a lone pair of the inhibitor's N", "lengths_at_its_top_Å": {"Ru–C, parting": 2.85, "Ru–N, forming": 2.23}, "reaction_energy_with_the_by_product_in_the_gas_eV": {"r²SCAN+rVV10": 0.77, "rev-vdW-DF2": 1.04, "optB88-vdW": 0.74, "spread": "0.30 eV (39%)"}, "desorption_barrier_of_the_by_product_eV": {"r²SCAN+rVV10": 0.11, "rev-vdW-DF2": 0.08, "optB88-vdW": 0.14, "spread": "0.06 eV (55%)"}, "vibrations": "estimated", "log10_prefactor_per_second_at_250_C": 11.1, "notes_on_the_results": {"doubts": ["Its saddle wasn't followed down to the reactants and the products."]}}}, "SiO₂": "It wasn't calculated, since this layer isn't shown to stay at any of these temperatures, by any of the methods."}, "run_times": {"about": "Measured hours of all the calculations that this pair draws on, most of which other records share. A card is a GPU.", "programs": ["dft", "dft", "PET-MAD-S 1.6.0", "simple-dftd3 1.7"], "r²SCAN+rVV10": {"core_hours": 2597.71}, "rev-vdW-DF2": {"core_hours": 252.5}, "optB88-vdW": {"core_hours": 218.22}, "HSE06-D3(BJ)": {"core_hours": 2.61, "card_hours": 0.14}, "ωB97M-V": {"core_hours": 25.49, "card_hours": 0.23}, "searches, and other runs": {"core_hours": 1027.82, "card_hours": 0.38}}}